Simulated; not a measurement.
{"fragment": "AlFI2", "formula": "AlFI2", "face": "γ-TiAl(110)", "about": "Part of a network of reactions for the thermal atomic layer deposition of TiAl on itself. The slab was cut from the crystal at rev-vdW-DF2's lattice (a = 2.808, c = 4.064 Å), and is 8.4 Å thick, with its lowest 57% of atoms held and Al outermost. Its indices are those of the usual four-atom cell, whose a is √2 times that one. In rev-vdW-DF2 it had the lowest surface energy, by only 1 to 3%, of 8 endings of 5 low-index faces that aren't polar, each in its smallest cell, at chemical potentials midway between those of the film's equilibria with its two neighbouring solids. In rev-vdW-DF2's tests of this slab with Cl, CO and an adatom, a finer k-mesh than the energies' moved an energy of adsorption by up to 0.02 eV (1.3%), a wider cell (where the site was the same) by 0.02 eV (1.4%), and more held layers by 0.09 eV (6.0%), where the percentages are of those energies' mean size. The film is taken to be this form of the crystal, though it may grow in another, or be amorphous. The clean slab has no moment in rev-vdW-DF2, but r²SCAN+rVV10 has a magnetic state that is 5 meV an atom lower, which isn't used.", "method": "Plane-wave PAW DFT. rev-vdW-DF2 made the structures and vibrations, from starts that learned potentials proposed, and r²SCAN+rVV10, optB88-vdW and RPBE are single points on those structures. optB88-vdW is close kin to rev-vdW-DF2, so their agreement shows little, and RPBE has no dispersion, so it binds large fragments too weakly. A star marks what is adsorbed. Each fragment is alone in its cell on a clean face, where a film that grows is crowded and rough. Energies are electronic, with no zero-point energy unless they say so. The slab is Al48Ti36, with its lowest 48 atoms held, in a cell of 1.37 nm² by 25 Å, with a dipole correction. Its k-mesh is 2×2 shifted for structures and 3×3 for energies, which are extrapolated from a Gaussian smearing of 0.2 eV. Each energy had a search for lower electronic states. rev-vdW-DF2's also tested for a magnet, and the other methods have spin only where it found one. Free molecules and solids were relaxed in rev-vdW-DF2 too, in cells and meshes of their own, and each method has one cutoff for them and the slab. Atoms count as bonded within 1.22 times the sum of their covalent radii plus 0.1 Å, and hollows of different stacking aren't told apart. Wavenumbers are with the slab held still, so by the reduced mass the stretch of a bond to one of its atoms is too low, by up to about half where that atom is much the lighter.", "search": "The learned potential PET-MAD relaxed 112 starts, which were made by docking it at random sites. It then tried 64 changes to the lowest. Another learned potential relaxed 144 more starts. DFT relaxed 5 of the proposed structures.", "known_errors": ["Against 9 binding energies of H, O and small molecules on Ru, Rh and Ir, derived from measurements, the mean absolute error was 0.33 eV (29% of the mean size) in rev-vdW-DF2, 0.49 (43%) in r²SCAN+rVV10, 0.33 (29%) in optB88-vdW and 0.29 (25%) in RPBE. In rev-vdW-DF2, all of them were too strong. RPBE's error is mostly that of NH₃ and two alkanes, which it binds too weakly or not at all. In rev-vdW-DF2, 7 differences between them of over 0.2 eV (0.61 on average) were 25% off, and 100% had the right sign. So rev-vdW-DF2 missed our pass mark (0.2 eV and 25%, with differences under 50% off and 85% right in sign). Trends between faces are barely tested. No measured case had a halogen, a precursor or a large ligand, or was on Mo or a compound.", "In all 26 whole reactions that were checked against tabulated enthalpies (of metal halides, carbonyls and RuO₄), all four methods put the way from the gaseous precursor to the film too far uphill, by a mean 1.6 to 1.9 eV a molecule (47% to 57% of the mean size). Their spread doesn't show this error, and how it's shared among the steps is unknown.", "A random 75 early fragments were searched again, about three times as hard and from another seed. In rev-vdW-DF2 that found a state over 0.1 eV lower (3% of a mean formation energy) in 6 of them, by at most 0.8 eV. The larger ones among them had had about 50 to 65 starts on PET-MAD, where later ones have 112."], "first_starts_that_became_something_else_on_PET-MAD": {"AlFI* + I*": 20, "AlI2* + F*": 4}, "adsorption_energy_eV": {"reaction": "AlFI2(g) → AlFI2*", "rev-vdW-DF2": -2.35, "r²SCAN+rVV10": -2.56, "optB88-vdW": -2.35, "RPBE": -1.51, "range": "1.05 eV, 48% of their mean size (0.21 eV without RPBE)", "signs": "agree"}, "formation_energy_eV": {"reaction": "Al(solid) + HF(g) + 2 HI(g) → AlFI2* + 1.5 H2(g)", "rev-vdW-DF2": -5.39, "r²SCAN+rVV10": -5.71, "optB88-vdW": -5.66, "RPBE": -4.47, "range": "1.24 eV, 23% of their mean size (0.32 eV without RPBE)", "signs": "agree"}, "desorption": {"about": "Whole, by detailed balance with an ideal gas, assuming that every collision sticks with no barrier, on 15 sites a nm². It may react sooner. The adsorbate's atoms vibrate harmonically on a rigid slab, with imaginary modes and those under 50 cm⁻¹ raised to that, which understates the entropy of what is loosely bound.", "°C": [200, 300, 400], "rev-vdW-DF2_zero_point_change_on_adsorbing_eV": 0.01, "free_energy_of_adsorption_at_10_Pa_eV": {"rev-vdW-DF2": [-0.97, -0.7, -0.43], "r²SCAN+rVV10": [-1.18, -0.9, -0.63], "optB88-vdW": [-0.97, -0.69, -0.42], "RPBE": [-0.13, 0.14, 0.41]}, "log10_rate_constant_per_s": {"rev-vdW-DF2": [-6.7, -2.5, 0.4], "r²SCAN+rVV10": [-8.9, -4.3, -1.1], "optB88-vdW": [-6.7, -2.5, 0.4], "RPBE": [2.2, 4.9, 6.7], "range": [11.1, 9.2, 7.8], "range_without_RPBE": [2.2, 1.8, 1.5]}}, "in_rev-vdW-DF2": {"bonded": "Al to 4 Al and 1 Ti; F to 1 Al; I to 1 Al (×2)", "bonds_to_the_slab_Å": {"Al1–Ti(s)": [2.68], "Al1–Al(s)": [2.73, 2.86, 2.88, 3.06], "F2–Al(s)": [1.88], "I3–Al(s)": [2.94], "I4–Al(s)": [2.91]}, "own_bonds_Å": {"Al1–F2": 1.86, "Al1–I3": 2.7, "Al1–I4": 2.67}, "bader_charge_e": -1.26, "bader_charges_e": {"Al1": 1.13, "F2": -0.98, "I3": -0.7, "I4": -0.71}, "work_function_eV": {"clean": 4.29, "with_it": 4.68}, "d_band_centre_of_the_bonded_atoms_when_clean_eV": 1.13, "largest_move_of_a_slab_atom_Å": 0.18, "wavenumbers_cm-1": "23 33 40 63 72 94 157 170 259 285 328 452", "poses_and_their_eV_above_it_on_the_structures_mesh": [["Al to 4 Al and 1 Ti; F to 1 Al; I to 1 Al (×2)", 0.0], ["Al to 4 Al and 1 Ti; I to 1 Al (×2)", 0.28]], "structure_Å": "Al1 0.00 0.00 1.44; F2 -1.35 1.21 1.88; I3 -1.21 -1.92 2.91; I4 1.95 0.94 3.00; Ti(s) 0.12 -0.16 -1.24; Al(s) 2.19 -1.57 -0.01; Al(s) -1.95 -1.60 0.08; Al(s) 2.24 1.25 0.12; Al(s) -2.01 1.30 0.12"}, "doubts": ["Some of these results are doubtful; see the notes after them."], "notes_on_the_results": {"doubts": ["In DFT 1 of its 5 starts didn't stay whole, and the lowest of those became AlFI* + I*, so this minimum may be a high and short-lived one, whose energy is no guide to how strongly the face binds it."]}, "run_times": ["a search for a fragment's poses with the learned potential PET-MAD (88 atoms): 692 s on 16 vCPUs (Intel Xeon).", "relaxations with a learned potential, and not DFT (88 atoms): 19 s on one shared H100.", "rev-vdW-DF2 relaxation of a slab, 6 runs (84 to 88 atoms): 24 to 240 s each on 16 vCPUs (AMD EPYC, Intel Xeon).", "rev-vdW-DF2 single point on a slab, with a search for lower electronic states, 3 runs (84 to 88 atoms): 22 to 347 s each on 16 vCPUs (AMD EPYC).", "r²SCAN+rVV10 single point on a slab, with a search for lower electronic states, 2 runs (84 to 88 atoms): 85 to 343 s each on 16 vCPUs (AMD EPYC, Intel Xeon).", "optB88-vdW single point on a slab, with a search for lower electronic states, 2 runs (84 to 88 atoms): 35 to 52 s each on 16 vCPUs (AMD EPYC).", "RPBE single point on a slab, with a search for lower electronic states, 2 runs (84 to 88 atoms): 26 to 61 s each on 16 vCPUs (AMD EPYC).", "rev-vdW-DF2 force constants of an adsorbate by finite differences in the DFT code (88 atoms): 563 s on 16 vCPUs (Intel Xeon)."]}